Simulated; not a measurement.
{"formula": "C24H24N6O8S2Zn", "space_group": "P-1", "property": "band gap under pressure", "method": {"name": "r²SCAN+rVV10, from cells of slightly less and more volume with the shape and atoms relaxed, at 0 K", "program": "dft", "known_error": "In our tests of r²SCAN on nine mostly stiff crystals without moments, the gap's dE/d ln V was on average 1.0 eV from the measured one and its dE/dP 7 meV per GPa, though a soft crystal's error per GPa can be many times that."}, "notes": ["Its molecules, chains or layers are only weakly bound to one another, so the modulus, and any slope per GPa, is rough.", "The remaining notes are on the crystal's structure and ground state.", "The gap in r²SCAN+rVV10 is typically 20 to 30% too narrow, by our tests."], "values": {"gap_slope_with_pressure_meV_per_GPa": -91.2, "gap_slope_with_log_volume_eV": 1.94, "least_direct_gap_slope_with_log_volume_eV": 1.21, "hydrostatic_bulk_modulus_GPa": 21.3}, "structure": {"cell": {"a": 5.848, "b": 6.85, "c": 15.233, "alpha": 100.96, "beta": 99.56, "gamma": 96.75}, "sites": [["N", "2i", 0.1753, 0.7606, 0.5305], ["N", "2i", 0.2508, 0.2492, 0.0838], ["N", "2i", 0.3888, 0.7428, 0.5508], ["H", "2i", 0.0491, 0.3584, 0.2267], ["H", "2i", 0.1757, 0.3753, 0.0797], ["H", "2i", 0.211, 0.6803, 0.9672], ["H", "2i", 0.1818, 0.8662, 0.6947], ["H", "2i", 0.2574, 0.3261, 0.5505], ["H", "2i", 0.2137, 0.3539, 0.3876], ["H", "2i", 0.2796, 0.8498, 0.2465], ["H", "2i", 0.3626, 0.8042, 0.0574], ["H", "2i", 0.3843, 0.2509, 0.0485], ["H", "2i", 0.3497, 0.8696, 0.8554], ["H", "2i", 0.4136, 0.3523, 0.7159], ["H", "2i", 0.4354, 0.8645, 0.4104], ["Zn", "1a", 0, 0, 0], ["C", "2i", 0.0753, 0.2554, 0.7435], ["C", "2i", 0.0991, 0.7626, 0.4382], ["C", "2i", 0.1416, 0.2909, 0.5959], ["C", "2i", 0.1638, 0.8081, 0.2909], ["C", "2i", 0.2175, 0.3103, 0.2443], ["C", "2i", 0.2288, 0.3038, 0.6876], ["C", "2i", 0.2509, 0.8161, 0.3817], ["C", "2i", 0.3099, 0.3091, 0.3339], ["C", "2i", 0.3424, 0.249, 0.1762], ["C", "2i", 0.349, 0.8163, 0.7123], ["C", "2i", 0.4428, 0.8178, 0.8018], ["C", "2i", 0.4707, 0.7499, 0.6434], ["O", "2i", 0.0781, 0.4478, 0.908], ["O", "2i", 0.0871, 0.0893, 0.8825], ["O", "2i", 0.2725, 0.82, -0.0002], ["O", "2i", 0.4349, 0.32, 0.8767], ["S", "2i", 0.1793, 0.2807, 0.861]], "relaxed_in": "r²SCAN+rVV10", "starting_structure": "a measured one from the Crystallography Open Database"}, "ground_state": {"method": "r²SCAN+rVV10", "program": "dft", "energy_above_hull_meV_per_atom": 241, "band_gap_eV": 1.89, "magnetic_order": "none"}, "notes_on_the_results": {"notes": ["With 2% less and more volume (steps of 0.02 in ln V), and the shape and atoms relaxed, the pressure changes by +0.46 and −0.39 GPa, which is a bulk modulus of 21.3 GPa. Each 1% of volume changes a by 0.28%, b by 0.38% and c by 0.26%, and the angles too.", "The r²SCAN+rVV10 gap changes by −39 meV when squeezed and by +38 meV when stretched, so dE/d ln V is 1.94 eV and dE/dP is −91.2 meV per GPa.", "The least direct gap changes by −24 meV when squeezed and by +24 meV when stretched, so its dE/d ln V is 1.21 eV and its dE/dP is −57.0 meV per GPa."]}, "run_times": {"this_property": ["r²SCAN+rVV10 relaxation in a fixed cell, 11 runs (65 atoms, 72 k-points): from 31 s (1 step) to 1.9 min (10 steps) on 16 vCPUs (AMD EPYC), summing to 15 min.", "r²SCAN+rVV10 single point with band energies, 3 runs (65 atoms, 24 k-points): from 19 s (bands at 42 k-points) to 22 s (bands at 62 k-points) on 16 vCPUs (AMD EPYC), summing to 61 s.", "Together these used 4.3 vCPU-hours."]}}